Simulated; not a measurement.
{"reaction": "InH2(NEtMe) → InH2(NHMe) + C2H4", "what": "Loss of an alkene from NEtMe in (ethylmethylamido)dihydridoindium, in the gas", "ligands": {"NEtMe": "ethylmethylamido", "NHMe": "methylamido"}, "about": "Each species is calculated as one uncharged molecule in vacuum, in its lowest form found, whatever its form in a real solid, liquid or vapour. Molecules are chosen to fill series, and some have never been made.", "series": ["Loss of an alkene from NEtMe in MH2(NEtMe), in the gas", "Loss of an alkene from X in InH2X, in the gas", "Loss of an alkene from NEtMe in In(NEtMe)Z2, in the gas"], "method": {"program": "The DFT code, in Gaussian basis sets, with all electrons and scalar relativity (X2C).", "structures": "Shapes, conformers and spins were searched with the learned potential OrbMol-v2. The lowest few of each spin were then relaxed in PBE0-D3(BJ), which also gave the harmonic vibrations. That used x2c-TZVPPall on C and H, and the energies' basis on other atoms.", "energies": "Single points on those structures, each with a search for lower electronic states, in x2c-TZVPPall (quadruple zeta from K on) with added diffuse functions, and with no counterpoise correction. Open shells are unrestricted, and so is a singlet where that lowers it. Each species has the spin that is lowest in ωB97M-V, which is the main method. ωB97M(2) is a double hybrid.", "CCSD(T)": "On restricted Hartree–Fock orbitals, in x2c-TZVPPall, plus MP2's change on going to x2c-QZVPPall with added diffuse functions. Hf to Hg instead have cc-pwCVTZ-PP and cc-pwCVQZ-PP, with core potentials. The valence is correlated, with any shells just under it, and the rest is frozen. It isn't extrapolated to a complete basis.", "thermal_terms": "An ideal gas at 1 bar, of rigid rotors with PBE0-D3(BJ)'s unscaled harmonic vibrations. The entropy of modes under about 100 cm⁻¹ is damped by Grimme's formula. Only one conformer counts, so entropies and free energies of floppy molecules are rough. All the methods share these terms, and the spin–orbit shift.", "charges_and_bond_orders": "Intrinsic charges and spin populations come from the DFT code's own form of intrinsic atomic orbitals, and bond orders are Wiberg–Mayer indices in similar orbitals.", "spin_orbit_coupling": "Its shift is that of self-consistent two-component PBE0, in a triple-zeta basis with spin–orbit core potentials on heavy atoms. A light degenerate radical has its first-order lowering instead, and a free F, Cl or Br atom has its hydride's shift plus that lowering (an atom's from the DFT code's built-in PBE atom)."}, "check_against_measurements": "This kind of step is unchecked, as the check had no such case. On 16 measured enthalpies of reductive elimination (of H2, CH4, SiH4 or a halogen, mostly from groups 13 and 14), ωB97M-V is off by a mean of 11 kJ/mol (3.7%), and passes the marks that were set beforehand.", "check_of_the_search": "Of 139 random reactions that were searched again, with 2.5 times the effort and other random starts, 0 of 263 species and 2 of 32 saddles came out over 4 kJ/mol lower. The largest fall in a barrier was 41 kJ/mol (13%). The reaction enthalpies moved by a mean of 0.1 kJ/mol (0.04%). That leaves out 1 whose repeat hadn't ended.", "products_less_reactants": {"enthalpy_at_298_K_kJ_per_mol": {"ωB97M-V": 77.9, "PBE0-D3(BJ)": 91.9, "r²SCAN-D4": 84.6, "ωB97M(2)": 81.2, "CCSD(T)": 76.3}, "agreement": "The 5 values agree on its sign. They span 16 kJ/mol, or 20% of ωB97M-V's.", "its_parts_kJ_per_mol": {"ωB97M-V electronic energy": 87.8, "spin–orbit shift": 0.0, "PBE0-D3(BJ) zero-point energy": -14.3, "heating to 298 K": 4.3}, "PBE0-D3(BJ)_entropy_at_298_K_J_per_mol_K": 167, "ωB97M-V_Gibbs_energy_at_1_bar_kJ_per_mol": {"298 K": 28, "500 K": -6, "700 K": -40}, "D3(BJ)_dispersion's_part_of_PBE0's_value_kJ_per_mol": 10.8}, "barrier": {"path": "One step, in the reactant's spin, in which a hydrogen moves from the alkyl group's second carbon to the ligand's donor atom, whose bond to that group breaks. No other mechanism was searched, and one may be faster.", "search": "It's the lowest found in 24 tries with the learned potential OrbMol-v2, refined in PBE0-D3(BJ). Only the potential's own saddle, which lies close by, was followed downhill to both sides.", "check_against_measurements": "This kind of step is unchecked, as the check had no such case. A check on 9 measured activation energies (of β-hydride elimination from alkyls of B, Al and Ga, and of the decay of SiH4, Si2H6 and GeH4) missed its marks, as only 5 gave a saddle in PBE0. With ωB97M-V added for such saddles, 9 of the same cases give one, and ωB97M-V is off by a mean of 10 kJ/mol (6.3%), and most on Si2H6, whose saddle lies under its products. Its changes between like molecules are 83% off, and too few are clear for a verdict.", "from_the_separate_reactants_to_the_saddle_without_tunnelling": {"enthalpy_at_298_K_kJ_per_mol": {"ωB97M-V": 278.3, "PBE0-D3(BJ)": 264.4, "r²SCAN-D4": 257.4, "ωB97M(2)": 279.8, "CCSD(T)": 274.2}, "agreement": "The 5 values agree on its sign. They span 22 kJ/mol, or 8% of ωB97M-V's.", "its_parts_kJ_per_mol": {"ωB97M-V electronic energy": 294.4, "spin–orbit shift": -0.1, "PBE0-D3(BJ) zero-point energy": -16.6, "heating to 298 K": 0.6}, "PBE0-D3(BJ)_entropy_at_298_K_J_per_mol_K": 11, "ωB97M-V_Gibbs_energy_at_1_bar_kJ_per_mol": {"298 K": 275, "500 K": 273, "700 K": 272}, "D3(BJ)_dispersion's_part_of_PBE0's_value_kJ_per_mol": -1.1}, "saddle_in_PBE0-D3(BJ)": {"imaginary_wavenumber_cm⁻¹": 913, "breaking": [{"bond": "C–H", "length_Å": 1.722, "order": 0.28}, {"bond": "N–C", "length_Å": 1.535, "order": 0.89}], "forming": [{"bond": "N–H", "length_Å": 1.141, "order": 0.58}], "moving_hydrogen's_intrinsic_charge_e": 0.27, "centre's_intrinsic_charge_e": 0.7, "atoms_Å": "In 0.000 0.000 0.000; H -1.137 1.094 -0.662; H 0.763 -0.056 1.538; C -1.091 -2.956 -2.653; C -0.161 -1.796 -2.593; N 0.223 -1.814 -1.106; C 1.472 -2.562 -0.893; H -2.137 -2.708 -2.819; H -0.593 -2.609 -1.042; H -0.772 -3.805 -3.252; H 0.756 -1.884 -3.181; H -0.606 -0.818 -2.807; H 1.668 -2.685 0.173; H 2.319 -2.052 -1.351; H 1.361 -3.552 -1.349"}}, "rates": {"method": "Transition-state theory for this one path, with no tunnelling or recrossing. It's capped where the step or its reverse would outrun the collisions of hard spheres 5 Å across. It's the forward rate alone, in the high-pressure limit, so a small molecule at a reactor's pressure can be far slower, and a surface far faster. The rates aren't checked against measurements, and an error of 10 kJ/mol changes one 8-fold at 300 °C. The methods share their entropies, whose error can be tenfold too, and isn't in the spread.", "200 °C": {"log10_of_the_rate_per_s": {"ωB97M-V": -17.2, "PBE0-D3(BJ)": -15.7, "r²SCAN-D4": -14.9, "ωB97M(2)": -17.4, "CCSD(T)": -16.8}, "spread_across_methods_in_powers_of_ten": 2.5, "in_ωB97M-V": {"set_by": "the saddle", "ΔH_kJ_per_mol": 279, "log10_of_the_prefactor_of_exp(−ΔH/RT)_per_s": 13.6}}, "300 °C": {"log10_of_the_rate_per_s": {"ωB97M-V": -11.8, "PBE0-D3(BJ)": -10.5, "r²SCAN-D4": -9.9, "ωB97M(2)": -11.9, "CCSD(T)": -11.4}, "spread_across_methods_in_powers_of_ten": 2.0, "in_ωB97M-V": {"set_by": "the saddle", "ΔH_kJ_per_mol": 279, "log10_of_the_prefactor_of_exp(−ΔH/RT)_per_s": 13.6}}, "400 °C": {"log10_of_the_rate_per_s": {"ωB97M-V": -8.0, "PBE0-D3(BJ)": -6.9, "r²SCAN-D4": -6.4, "ωB97M(2)": -8.1, "CCSD(T)": -7.7}, "spread_across_methods_in_powers_of_ten": 1.7, "in_ωB97M-V": {"set_by": "the saddle", "ΔH_kJ_per_mol": 279, "log10_of_the_prefactor_of_exp(−ΔH/RT)_per_s": 13.7}}}, "species": [{"species": "InH2(NEtMe)", "name": "(ethylmethylamido)dihydridoindium", "formula": "C3H10InN", "spin": "singlet", "starts_relaxed": {"by the learned potential": 32, "by DFT, until clearly higher": 2}, "in_PBE0-D3(BJ)": {"bonds_to_the_centre": [{"ligand": "H", "count": 2, "distances_Å": {"In–H": 1.709}, "bond_order": 0.94, "relaxed_force_constant_N_per_m": 198, "ligand's_intrinsic_charge_e": -0.17}, {"ligand": "NEtMe", "count": 1, "distances_Å": {"In–N": 2.025}, "bond_order": 1.0, "relaxed_force_constant_N_per_m": 284, "ligand's_intrinsic_charge_e": -0.3}], "angles_degrees": {"H–In–H": [130], "H–In–N": [110, 121]}, "centre's_charge_e": {"intrinsic": 0.64, "Bader": 1.22}, "dipole_moment_D": 0.49, "highest_filled_level_eV": -5.96, "orbital_gap_eV": 4.76, "zero_point_energy_kJ_per_mol": 320.0, "entropy_at_298_K_J_per_mol_K": 370, "strongest_harmonic_infrared_bands_[cm⁻¹,km/mol]": [[579, 129], [1831, 167], [1855, 152], [2946, 80], [2963, 224]], "atoms_Å": "In 0.000 0.000 0.000; H -1.675 0.278 -0.191; H 1.041 0.432 1.296; C -0.906 -1.304 -2.909; C 0.572 -1.511 -2.675; N 1.053 -0.977 -1.427; C 2.466 -1.210 -1.262; H -1.163 -0.241 -2.923; H -1.505 -1.783 -2.130; H -1.202 -1.731 -3.868; H 0.794 -2.590 -2.723; H 1.133 -1.061 -3.510; H 2.823 -0.803 -0.314; H 3.052 -0.743 -2.067; H 2.705 -2.284 -1.274"}}, {"species": "InH2(NHMe)", "name": "dihydrido(methylamido)indium", "formula": "CH6InN", "spin": "singlet", "starts_relaxed": {"by the learned potential": 24, "by DFT, until clearly higher": 1}, "in_PBE0-D3(BJ)": {"bonds_to_the_centre": [{"ligand": "H", "count": 2, "distances_Å": {"In–H": 1.712}, "bond_order": 0.93, "relaxed_force_constant_N_per_m": 196, "ligand's_intrinsic_charge_e": -0.17}, {"ligand": "NHMe", "count": 1, "distances_Å": {"In–N": 2.012}, "bond_order": 1.03, "relaxed_force_constant_N_per_m": 302, "ligand's_intrinsic_charge_e": -0.34}], "angles_degrees": {"H–In–H": [131], "H–In–N": [114, 115]}, "centre's_charge_e": {"intrinsic": 0.69, "Bader": 1.23}, "dipole_moment_D": 0.39, "highest_filled_level_eV": -6.34, "orbital_gap_eV": 5.19, "zero_point_energy_kJ_per_mol": 171.5, "entropy_at_298_K_J_per_mol_K": 318, "strongest_harmonic_infrared_bands_[cm⁻¹,km/mol]": [[457, 137], [531, 197], [1141, 90], [1845, 319], [2990, 119]], "atoms_Å": "In 0.000 0.000 0.000; H -1.437 -0.674 0.643; H 0.389 0.523 -1.585; C 2.823 0.765 1.067; N 1.507 0.227 1.314; H 2.919 1.052 0.017; H 3.620 0.040 1.274; H 3.032 1.661 1.664; H 1.375 -0.055 2.272"}}, {"species": "C2H4", "name": "ethylene", "formula": "C2H4", "smiles": "C=C", "spin": "singlet"}], "run_times": ["search over shapes, conformers and spins, with the learned potential OrbMol-v2, 3 runs (6 to 15 atoms): 14 to 90 s each on 4 vCPUs (AMD EPYC).", "PBE0-D3(BJ) relaxations and vibrations, in the DFT code (15 atoms): 128 s on 8 vCPUs (AMD EPYC).", "single points in four functionals, with PBE0's charges and bond orders, in the DFT code, 2 runs (15 atoms): 65 to 182 s each on 8 vCPUs (AMD EPYC).", "PBE0-D3(BJ) relaxations and vibrations, in the DFT code, 2 runs (6 to 9 atoms): 10 to 112 s each on 4 vCPUs (AMD EPYC).", "single points in four functionals, with PBE0's charges and bond orders, in the DFT code, 2 runs (6 to 9 atoms): 17 to 66 s each on 4 vCPUs (AMD EPYC).", "PBE0 single points without and with spin–orbit coupling, in the DFT code, 4 runs (6 to 15 atoms): 3 to 16 s each on 4 vCPUs (AMD EPYC).", "CCSD(T) in a triple-zeta basis, and MP2 in a quadruple-zeta one, in the DFT code, 2 runs (15 atoms): 68 to 72 s each on 16 vCPUs (AMD EPYC).", "CCSD(T) in a triple-zeta basis, and MP2 in a quadruple-zeta one, in the DFT code (9 atoms): 19 s on 8 vCPUs (AMD EPYC).", "CCSD(T) in a triple-zeta basis, and MP2 in a quadruple-zeta one, in the DFT code (6 atoms): 5 s on 4 vCPUs (AMD EPYC).", "search for the saddle point, with the learned potential OrbMol-v2 (15 atoms): 236 s on 4 vCPUs (AMD EPYC).", "PBE0-D3(BJ) saddle search and vibrations, in the DFT code (15 atoms): 90 s on 8 vCPUs (AMD EPYC)."]}